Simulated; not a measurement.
{"step": "RuCl(CO)2* → RuCl(CO)* + CO*", "face": "RuAl(100)", "about": "Part of a network of reactions for the thermal atomic layer deposition of RuAl on itself. The slab was cut from the crystal at rev-vdW-DF2's lattice (a = 2.993 Å), and is 8.8 Å thick, with its lowest 57% of atoms held and Al outermost. In rev-vdW-DF2 it had the lowest surface energy of 8 endings of 5 low-index faces that aren't polar, each in its smallest cell, at chemical potentials midway between those of the film's equilibria with its two neighbouring solids. In rev-vdW-DF2's tests of this slab with Cl, CO and an adatom, a finer k-mesh than the energies' moved an energy of adsorption by up to 0.02 eV (0.9%), a wider cell (where the site was the same) by 0.02 eV (0.9%), and more held layers by 0.02 eV (1.2%), where the percentages are of those energies' mean size.", "method": "Plane-wave PAW DFT in our DFT code. rev-vdW-DF2 made the structures and vibrations, from starts that learned potentials proposed, and r²SCAN+rVV10, optB88-vdW and RPBE are single points on those structures. optB88-vdW is close kin to rev-vdW-DF2, so their agreement shows little, and RPBE has no dispersion, so it binds large fragments too weakly. A star marks what is adsorbed. Each fragment is alone in its cell on a clean face, where a film that grows is crowded and rough. Energies are electronic, with no zero-point energy unless they say so. The slab is Al48Ru36, with its lowest 48 atoms held, in a cell of 1.07 nm² by 25 Å, with a dipole correction. Its k-mesh is 2×2 shifted for structures and 3×3 for energies, which are extrapolated from a Gaussian smearing of 0.2 eV. Each energy had a search for lower electronic states. rev-vdW-DF2's also tested for a magnet, and the other methods have spin only where it found one. Wavenumbers are with the slab held still, so by the reduced mass the stretch of a bond to one of its atoms is too low, by up to about half where that atom is much the lighter. Reactants and products are each at their lowest found, and apart, from runs that aren't among those timed here. Atoms count as bonded within 1.22 times the sum of their covalent radii plus 0.1 Å, and hollows of different stacking aren't told apart.", "search": "The learned potential PET-MAD began 18 scans and 40 guesses with the bonds half made, and refined the lowest, which it also tried at 24 other places. Another learned potential climbed from 32 copies of the lowest tops. DFT tried 4 of the lowest paths, and a lower one may exist. Moves between sites and conformers are taken to be faster than the step. One calculator jumped between all these structures, which is the likely cause of any warning on its trajectory's energy.", "known_errors": ["Against 15 barriers of small molecules on Ru, Rh, Ir and NiAl, derived from measurements (three are those of functionals that match molecular beams, one of them RPBE), the mean absolute error was 0.41 eV (46% of the mean size) in rev-vdW-DF2, 0.50 (55%) in r²SCAN+rVV10, 0.35 (39%) in optB88-vdW and 0.16 (18%) in RPBE. On average rev-vdW-DF2 put the 7 from the gas 0.56 eV (77%) too low, the 5 splittings on the surface 0.29 eV (31%) too low and the 3 recombinations 0.28 eV (22%) too high. In rev-vdW-DF2, 29 differences between them of over 0.2 eV (0.87 on average) were 58% off, and 86% had the right sign. So rev-vdW-DF2 missed our pass mark (0.2 eV and 25%, with differences under 50% off and 85% right in sign). RPBE met it. Trends between faces are barely tested. No measured case had a halogen, a precursor or a large ligand, or was on Mo or a silicide.", "In all 26 whole reactions that were checked against tabulated enthalpies (of metal halides, carbonyls and RuO₄), all four methods put the way from the gaseous precursor to the film too far uphill, by a mean 1.6 to 1.9 eV a molecule (47% to 57% of the mean size). Their spread doesn't show this error, and how it's shared among the steps is unknown.", "A random 162 steps were searched again on PET-MAD alone, about three times as hard and from another seed. In rev-vdW-DF2 its top was over 0.1 eV lower (about 14% of a typical barrier) in 24, and that much higher in 11. Only 10 of the lower ones were converged saddles that lead to the products, and those were at most 0.5 eV lower.", "As a test of the program alone, VASP made r²SCAN+rVV10 single points on the same structures for 1099 steps of smaller fragments without spin. Its barriers differed from our DFT code's by a mean 0.004 eV (0.6% of their mean size), and by at most 0.03."], "outcome": "The top is a saddle that was converged on DFT's forces, with a negative curvature along its mode. DFT relaxations from its two sides gave the structures before and after it. Those could stop at 0.05 eV/Å, so either may be a shelf and no true minimum.", "top_above_the_reactants_eV": {"rev-vdW-DF2": 1.64, "r²SCAN+rVV10": 1.69, "optB88-vdW": 1.56, "RPBE": 1.88, "range": "0.32 eV, 19% of their mean size (0.13 eV without RPBE)"}, "reaction_energy_eV": {"rev-vdW-DF2": 1.23, "r²SCAN+rVV10": 1.32, "optB88-vdW": 1.17, "RPBE": 1.12, "range": "0.20 eV, 17% of their mean size (0.15 eV without RPBE)", "signs": "agree"}, "rates": {"about": "By transition-state theory, at kT/h over the highest in free energy of the top and the two sides, with no tunnelling, diffusion or count of equivalent paths. Where two fragments meet, a constant is per site, and is to be multiplied by both coverages. The adsorbate's atoms vibrate harmonically on a rigid slab, with imaginary modes and those under 50 cm⁻¹ raised to that, which understates the entropy of what is loosely bound.", "°C": [200, 300, 400], "forward": {"rev-vdW-DF2_zero_point_change_to_the_top_eV": -0.04, "rev-vdW-DF2_prefactor_over_the_top_at_300_°C_per_s": "5.2e+11", "log10_rate_constant_per_s": {"rev-vdW-DF2": [-5.4, -2.4, -0.3], "r²SCAN+rVV10": [-5.9, -2.8, -0.6], "optB88-vdW": [-4.6, -1.7, 0.3], "RPBE": [-7.9, -4.5, -2.1], "range": [3.3, 2.8, 2.4], "range_without_RPBE": [1.3, 1.1, 0.9]}}, "backward": {"rev-vdW-DF2_zero_point_change_to_the_top_eV": 0.0, "rev-vdW-DF2_prefactor_over_the_top_at_300_°C_per_s": "1.7e+11", "log10_rate_constant_per_s": {"rev-vdW-DF2": [6.9, 7.6, 8.2], "r²SCAN+rVV10": [7.4, 8.1, 8.5], "optB88-vdW": [7.2, 7.9, 8.3], "RPBE": [3.3, 4.6, 5.6], "range": [4.1, 3.5, 2.9], "range_without_RPBE": [0.5, 0.5, 0.3]}}}, "in_rev-vdW-DF2": {"apart": {"RuCl(CO)2*": "Ru to 4 Al and 1 Ru; Cl to 1 Al", "RuCl(CO)*": "Ru to 4 Al and 1 Ru; C to 1 Al; Cl to 1 Al", "CO*": "C to 1 Al"}, "along_the_path": {"before": {"eV_against_the_top_on_the_structures_mesh": -0.09, "parting_Ru1–C4_Å": 2.12, "bonded": "Ru to 2 Al; O to 1 Al; C to 1 Al; Cl to 1 Al"}, "top": {"eV_against_the_top_on_the_structures_mesh": 0.0, "parting_Ru1–C4_Å": 2.6, "bonded": "Ru to 2 Al; O to 1 Al; C to 1 Al; Cl to 1 Al"}, "after": {"eV_against_the_top_on_the_structures_mesh": -0.32, "parting_Ru1–C4_Å": 4.27, "bonded": "Ru to 3 Al; C to 1 Al (×2); O to 1 Al; Cl to 1 Al"}}, "at_the_top": {"bonds_to_the_slab_Å": {"Ru1–Al(s)": [2.36, 2.41], "O3–Al(s)": [1.96], "C4–Al(s)": [2.1], "Cl6–Al(s)": [2.34]}, "own_bonds_Å": {"Ru1–C2": 1.79, "C2–O3": 1.24, "C4–O5": 1.17, "Ru1–Cl6": 2.64}, "bader_charge_e": -2.65, "bader_charges_e": {"Ru1": -0.53, "C2": 0.55, "O3": -1.33, "C4": 0.55, "O5": -1.1, "Cl6": -0.79}, "work_function_eV": {"clean": 3.36, "with_it": 4.62}, "largest_move_of_a_slab_atom_Å": 0.23, "wavenumbers_cm-1": "89i 64 70 85 127 145 158 160 218 221 278 342 353 402 450 571 1530 1845", "structure_Å": "Ru1 0.00 0.00 1.74; C2 0.77 -1.56 2.19; O3 1.39 -2.62 2.06; C4 2.57 0.23 2.02; O5 2.77 0.77 3.04; Cl6 -1.23 2.23 2.44; Al(s) -0.92 -1.38 0.06; Al(s) 0.94 1.32 -0.05; Al(s) 1.64 -2.97 0.14; Al(s) 3.27 -0.40 0.15; Al(s) -1.58 2.80 0.21"}}, "run_times": ["a search for a fragment's poses with the learned potential PET-MAD (90 atoms): 506 s on 16 vCPUs (AMD EPYC).", "a search for a step's saddles with the learned potential PET-MAD (90 atoms): 1,216 s on 16 vCPUs (AMD EPYC).", "rev-vdW-DF2 search for a saddle and its ends in our DFT code, with the learned potential PET-MAD choosing the steps, 2 runs (90 atoms): 562 to 1,837 s each on 16 vCPUs (AMD EPYC).", "rev-vdW-DF2 relaxation of a slab in our DFT code (84 atoms): 28 s on 16 vCPUs (AMD EPYC).", "rev-vdW-DF2 single point on a slab in our DFT code, with a search for lower electronic states, 3 runs (84 to 90 atoms): 19 to 934 s each on 16 vCPUs (AMD EPYC, Intel Xeon).", "r²SCAN+rVV10 single point on a slab in our DFT code, with a search for lower electronic states, 2 runs (84 to 90 atoms): 89 to 199 s each on 16 vCPUs (AMD EPYC, Intel Xeon).", "optB88-vdW single point on a slab in our DFT code, with a search for lower electronic states, 2 runs (84 to 90 atoms): 42 to 154 s each on 16 vCPUs (AMD EPYC, Intel Xeon).", "RPBE single point on a slab in our DFT code, with a search for lower electronic states, 2 runs (84 to 90 atoms): 21 to 86 s each on 16 vCPUs (AMD EPYC, Intel Xeon).", "searches for saddles and their ends with a learned potential, and not DFT (90 atoms): 15 s on one shared H100.", "rev-vdW-DF2 force constants of an adsorbate by finite differences in our DFT code (90 atoms): 439 s on 16 vCPUs (AMD EPYC)."]}